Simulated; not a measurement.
{"material": "amorphous Hf₄₄Sc₄₄Y₁₂ oxide", "nominal_atomic_percent": {"Hf": 16.18, "O": 63.24, "Sc": 16.18, "Y": 4.41}, "how_its_cells_were_made": "The learned potential PET-MAD-S 1.6 cooled 6 melts of about 99 atoms (starting temperature 3800 to 4500 K) at 96 to 280 K/ps, with its pressure corrected to DFT's, to 45% of their starting temperature, and then to 300 K in a few ps. VASP, in r²SCAN+rVV10 without spin, then relaxed each glass's atoms and volume at 0 K. Springs kept the hot anions from pairing. So fast a quench leaves more disorder than a real glass has, and the composition may really crystallise or unmix.", "cell": "Number 5 of 6. One cell's values scatter about the glass's.", "atoms_in_the_cell": {"Hf": 16, "O": 65, "Sc": 17, "Y": 5}, "structure": {"method": "A learned potential's quench, last relaxed in r²SCAN+rVV10 by our DFT code.", "cubic_cell_side_angstrom": 10.937, "positions_angstrom": {"Hf": [[6.44, 4.57, 10.47], [5.73, 2.3, 2.97], [2.32, 2.55, 8.31], [1.94, 7.66, 3.82], [0.6, 4.11, 10.93], [4.03, 9.4, 10.22], [4.04, 2.47, 0.24], [9.13, 7.21, 2.61], [8.55, 9.59, 6.33], [7.15, 5.11, 4.14], [9.31, 6.57, 10.32], [7.75, 10.28, 9.27], [10.09, 10.07, 0.94], [0.49, 5.87, 7.88], [5.65, 3.67, 6.81], [6.17, 8.02, 4.02]], "O": [[7.97, 6.42, 0.99], [4.68, 5.49, 7.38], [0.54, 0.5, 1.4], [7.25, 9.74, 4.72], [0.57, 1.76, 9.09], [5.73, 10.54, 9.77], [4.68, 8.18, 8.68], [7.94, 5.55, 9.22], [2.48, 8.03, 10.42], [10.71, 7.37, 9.06], [6.55, 3.62, 8.66], [2.23, 6.02, 2.51], [2.26, 8.84, 2.29], [9.61, 0.41, 5.52], [4.0, 3.23, 2.2], [8.43, 3.49, 0.09], [7.82, 8.22, 9.82], [8.61, 7.78, 6.96], [7.2, 3.68, 2.78], [5.89, 7.54, 5.94], [9.12, 5.22, 3.18], [10.21, 8.08, 0.9], [10.37, 4.69, 9.28], [0.21, 3.43, 1.85], [7.96, 7.01, 4.29], [2.16, 7.04, 7.76], [0.7, 10.01, 7.25], [9.41, 2.53, 7.28], [7.1, 1.35, 4.3], [8.2, 10.41, 0.38], [1.98, 4.51, 8.21], [4.43, 1.16, 4.07], [1.81, 0.66, 4.23], [3.45, 0.41, 0.65], [5.93, 1.65, 6.7], [6.02, 2.77, 0.64], [8.85, 1.41, 2.04], [1.61, 1.61, 6.66], [4.85, 8.92, 1.08], [4.03, 1.86, 9.09], [10.54, 5.73, 0.81], [5.25, 3.96, 4.61], [4.68, 9.39, 4.05], [4.44, 4.24, 10.28], [4.05, 10.48, 6.58], [9.93, 2.92, 4.19], [5.62, 6.21, 3.18], [7.47, 4.17, 5.91], [0.2, 10.06, 10.16], [7.97, 1.36, 9.45], [3.34, 6.49, 4.89], [9.7, 9.9, 2.95], [5.66, 6.45, 10.46], [2.68, 10.42, 9.16], [6.13, 0.57, 1.97], [0.66, 5.46, 5.97], [2.12, 8.75, 5.41], [2.11, 2.73, 10.66], [7.39, 8.59, 2.35], [6.82, 10.03, 7.37], [2.36, 4.02, 4.44], [3.61, 3.15, 6.66], [0.04, 7.12, 3.5], [9.27, 10.37, 8.05], [1.94, 5.51, 10.76]], "Sc": [[2.92, 2.21, 4.92], [5.67, 0.08, 5.26], [8.62, 3.32, 8.88], [7.55, 1.48, 0.45], [2.81, 5.06, 6.24], [1.53, 0.61, 10.63], [3.87, 10.18, 2.36], [9.11, 3.47, 2.06], [2.06, 10.6, 5.99], [6.61, 7.91, 0.57], [8.57, 2.28, 5.49], [1.33, 7.09, 0.92], [7.76, 10.67, 2.92], [1.15, 8.93, 8.84], [5.06, 0.47, 8.07], [10.61, 0.87, 7.48], [3.86, 5.03, 3.3]], "Y": [[0.33, 4.78, 3.81], [3.9, 8.07, 6.55], [3.61, 6.13, 9.43], [10.77, 0.96, 3.45], [6.8, 7.16, 7.98]]}}, "density": {"method": "The volume that VASP's r²SCAN+rVV10 gave after the learned potential's quench.", "known_error": "It was 4% from the measured density (root mean square) in 45 oxide glasses and dense films.", "g_per_cm3": 6.48}, "thermal_conductivity": {"method": "Calculated by the harmonic theory of Allen and Feldman, in r²SCAN+rVV10 without spin, by our plane-wave PAW DFT code. That relaxed the cell's atoms again at its volume, to 0.003 eV/Å, and found its force constants by perturbation theory, at 500 eV and Γ. They were interpolated to 4×4×4 wavevectors, with the long-ranged forces of the Born charges. A mode's diffusivity sums its couplings to the others by the heat flux, and we gave that sum's delta function a Gaussian's standard deviation of 1.1 meV, which is four spacings of the lower half of the modes. The modes have Bose–Einstein statistics, and the structure is frozen at every temperature. Anharmonicity, the long free paths of sound waves, any electrons' heat and a film's interfaces are left out.", "known_error": "It usually reads low, and it failed its check on films. For about 55 bulk oxide glasses at room temperature, it gave a median 0.8 of the measured value, and 0.65 to 1.1 for eight in ten. About a quarter of those were measured as diffusivities, which we multiplied by our own heat capacities. For 19 oxide and nitride films the median was 0.8 too, but that range was 0.5 to 1.6, and it predicted the changes between one laboratory's films no better than assuming none. In–Zn and In–Ga–Zn oxides read 0.45 to 0.75, and no oxide of Hf or Zr could be checked. Other temperatures are nearly unchecked, and the cold values can be much lower still, as Si₃N₄'s was at 100 K.", "cautions": ["Some of these results are doubtful; see the notes after them."], "at_300_k_w_per_m_k": 0.861, "along_x_y_and_z_at_300_k_w_per_m_k": [0.826, 0.884, 0.873], "by_temperature_w_per_m_k": {"100 K": 0.414, "150 K": 0.585, "200 K": 0.711, "250 K": 0.799, "300 K": 0.861, "400 K": 0.937, "500 K": 0.978, "600 K": 1.0}, "notes_on_the_results": {"cautions": ["In this cell, some interpolated modes away from Γ are imaginary, and are left out."]}}, "dielectric_response": {"method": "Perturbation theory in r²SCAN+rVV10 by our DFT code, on a shifted 2×2×2 mesh, with the ions' part from the harmonic modes at Γ. One soft mode can dominate that part in a cell.", "known_error": "These weren't themselves checked against measurements. In 356 oxide cells both constants were a median 2% above those of a method in VASP, whose static constant erred by about 25% against measured oxides. That one was 1.6 to 1.8 times too high for five of nine films with much La or Zr, and only 0.4 to 0.6 of the four highest measured constants, those of Nb₂O₅, SrTa₂O₆, LaLuO₃ and a bismuth borate.", "electronic_dielectric_constant": 4.23, "static_dielectric_constant": 19.3, "mean_born_charges_e": {"Hf": 4.77, "O": -2.45, "Sc": 3.73, "Y": 3.9}}, "notes_on_the_results": {"remarks": ["2 of the 6 melts showed Bragg peaks at first, and ended amorphous only when cooled again, faster."]}, "run_times": ["r²SCAN+rVV10 relaxation, perturbation theory with a field and Allen–Feldman sums in our DFT code (103 atoms): 677 s on 16 vCPUs (AMD EPYC)."]}